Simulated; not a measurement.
{"formula": "Ni2IrSe4", "space_group": "Imma", "property": "band gap", "method": {"name": "HSE06, without phonons or spin–orbit coupling", "program": "dft", "known_error": "In our tests HSE06 left no gap in two magnets that are measured to have one of about 1 eV or more."}, "notes": ["The calculation keeps the crystal's symmetry, so it could miss a gap that needs orbitals or charges to order, or atoms to pair.", "An atomic sphere holds only a third to three quarters of a 4d or 5d ion's spin.", "The remaining notes are on the crystal's structure and ground state.", "Without a U, r²SCAN can turn an insulating sulfide or selenide with moments into a metal, as r²SCAN did GaV₄S₈ in our tests, though most such metals had no gap in HSE06 either."], "caution": "Some of these results are doubtful; see the notes after them.", "values": {"band_gap_eV": 0.0, "sizes_of_the_largest_moments_within_atomic_spheres_μB": {"Ni": 1.27, "Ir": 0.15}}, "structure": {"cell": {"a": 7.06, "b": 7.24, "c": 10.092}, "sites": [["Ni", "4c", 0.25, 0.25, 0.25], ["Ni", "4e", 0, 0.25, 0.6289], ["Ir", "4a", 0, 0, 0], ["Se", "8h", 0, 0.016, 0.2455], ["Se", "8i", 0.2382, 0.25, 0.0096]], "relaxed_in": "r²SCAN", "starting_structure": "a guess, made by putting other elements into a known structure and scaling its cell"}, "ground_state": {"method": "r²SCAN", "program": "dft", "energy_above_hull_meV_per_atom": 15, "band_gap_eV": 0.0, "band_gap_with_spin_orbit_eV": 0.0, "magnetic_order": "ferrimagnetic"}, "notes_on_the_results": {"notes": ["It isn't counted as a half-metal in HSE06: the majority spin has a gap of 1.27 eV, but the Fermi level lies at or beyond its lower edge.", "The moments change markedly in HSE06: one on Ni is 1.27 μB, against 0.46 μB in r²SCAN.", "HSE06's run for the gap ends with other moments than the ground state's: the net moment per formula unit goes from 0.12 to 0.80 μB.", "The remaining notes are on the crystal's structure and ground state.", "DFT often gives a metal weak moments that the real one lacks, so this one's may not be real."]}, "run_times": {"this_property": ["HSE06 single point with band energies, 2 runs (14 atoms, 4×4×4 k-mesh, bands at 3 k-points, spin-polarised): 4.6 to 5.7 min each on 16 vCPUs (Intel Xeon).", "PBEsol+U single point, 6 runs (14 atoms, 2×2×2 k-mesh, spin-polarised): 11 to 17 s each on 4 vCPUs (Intel Xeon), summing to 85 s.", "PBEsol+U search for the lowest filling of the orbitals (14 atoms, 2×2×2 k-mesh, spin-polarised, light settings): 76 s on 4 vCPUs (Intel Xeon).", "Together these used 2.9 vCPU-hours."]}}